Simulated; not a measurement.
{"step": "Ir(Me-amd)(CO)2* → Ir(CH3NC(CH3)NCH2)(CO)2* + H*", "abbreviations": {"Me-amd": "N,N'-dimethylacetamidinate, C4H9N2"}, "face": "Ir(111)", "about": "Part of a network of reactions for the thermal atomic layer deposition of Ir on itself. The slab was cut from the crystal at rev-vdW-DF2's lattice (a = 3.859 Å), and is 11.1 Å thick, with its lowest 67% of atoms held. In rev-vdW-DF2's tests of this slab with Cl, CO and an adatom, a finer k-mesh than the energies' moved an energy of adsorption by up to 0.02 eV (1.0%), a wider cell (where the site was the same) by 0.05 eV (2.3%), and more held layers by 0.06 eV (2.9%), where the percentages are of those energies' mean size.", "method": "Plane-wave PAW DFT in our DFT code. rev-vdW-DF2 made the structures and vibrations, from starts that learned potentials proposed, and r²SCAN+rVV10, optB88-vdW and RPBE are single points on those structures. optB88-vdW is close kin to rev-vdW-DF2, so their agreement shows little, and RPBE has no dispersion, so it binds large fragments too weakly. A star marks what is adsorbed. Each fragment is alone in its cell on a clean face, where a film that grows is crowded and rough. Energies are electronic, with no zero-point energy unless they say so. The slab is Ir150, with its lowest 100 atoms held, in a cell of 1.61 nm² by 30 Å, with a dipole correction. Its k-mesh is 2×2 shifted for structures and 3×3 shifted for energies, which are extrapolated from a Gaussian smearing of 0.2 eV. Each energy had a search for lower electronic states. rev-vdW-DF2's also tested for a magnet, and the other methods have spin only where it found one. Wavenumbers are with the slab held still, so by the reduced mass the stretch of a bond to one of its atoms is too low, by up to about half where that atom is much the lighter. Reactants and products are each at their lowest found, and apart, from runs that aren't among those timed here. For a metal complex that any cycle doses, a whole silane, H2, O2, O3 and N2O, that is only among the forms in which it lands from the gas. Free molecules and solids were relaxed in rev-vdW-DF2 too, in cells and meshes of their own, and each method has one cutoff for them and the slab. Atoms count as bonded within 1.22 times the sum of their covalent radii plus 0.1 Å, and hollows of different stacking aren't told apart.", "search": "The learned potential PET-MAD began 18 scans and 40 guesses with the bonds half made, and refined the lowest, which it also tried at 24 other places. Another learned potential climbed from 32 copies of the lowest tops. DFT tried 3 of the lowest paths, and a lower one may exist. Moves between sites and conformers are taken to be faster than the step. One calculator jumped between all these structures, which is the likely cause of any warning on its trajectory's energy.", "known_errors": ["Against 15 barriers of small molecules on Ru, Rh, Ir and NiAl, derived from measurements (three are those of functionals that match molecular beams, one of them RPBE), the mean absolute error was 0.41 eV (46% of the mean size) in rev-vdW-DF2, 0.50 (55%) in r²SCAN+rVV10, 0.35 (39%) in optB88-vdW and 0.16 (18%) in RPBE. On average rev-vdW-DF2 put the 7 from the gas 0.56 eV (77%) too low, the 5 splittings on the surface 0.29 eV (31%) too low and the 3 recombinations 0.28 eV (22%) too high. In rev-vdW-DF2, 29 differences between them of over 0.2 eV (0.87 on average) were 58% off, and 86% had the right sign. So rev-vdW-DF2 missed our pass mark (0.2 eV and 25%, with differences under 50% off and 85% right in sign). RPBE met it. Trends between faces are barely tested. No measured case had a halogen, a precursor or a large ligand, or was on Mo or a silicide.", "In all 26 whole reactions that were checked against tabulated enthalpies (of metal halides, carbonyls and RuO₄), all four methods put the way from the gaseous precursor to the film too far uphill, by a mean 1.6 to 1.9 eV a molecule (47% to 57% of the mean size). Their spread doesn't show this error, and how it's shared among the steps is unknown.", "A random 162 steps were searched again on PET-MAD alone, about three times as hard and from another seed. In rev-vdW-DF2 its top was over 0.1 eV lower (about 14% of a typical barrier) in 24, and that much higher in 11. Only 10 of the lower ones were converged saddles that lead to the products, and those were at most 0.5 eV lower.", "As a test of the program alone, VASP made r²SCAN+rVV10 single points on the same structures for 1099 steps of smaller fragments without spin. Its barriers differed from our DFT code's by a mean 0.004 eV (0.6% of their mean size), and by at most 0.03."], "outcome": "The top is a saddle that was converged on DFT's forces, with a negative curvature along its mode. DFT relaxations from its two sides gave the structures before and after it. Those could stop at 0.05 eV/Å, so either may be a shelf and no true minimum.", "top_above_the_reactants_eV": {"rev-vdW-DF2": 0.47, "r²SCAN+rVV10": 0.4, "optB88-vdW": 0.52, "RPBE": 1.27, "range": "0.87 eV, 131% of their mean size (0.12 eV without RPBE)"}, "top_above_the_free_molecule_eV": {"rev-vdW-DF2": -2.92, "r²SCAN+rVV10": -3.56, "optB88-vdW": -2.84, "RPBE": -0.19, "range": "3.37 eV, 142% of their mean size (0.72 eV without RPBE)", "signs": "agree"}, "reaction_energy_eV": {"rev-vdW-DF2": -0.35, "r²SCAN+rVV10": -0.49, "optB88-vdW": -0.21, "RPBE": 0.4, "range": "0.89 eV, 246% of their mean size (0.28 eV without RPBE)", "signs": "differ, but only by RPBE's"}, "rates": {"about": "By transition-state theory, at kT/h over the highest in free energy of the top and the two sides, with no tunnelling, diffusion or count of equivalent paths. Where two fragments meet, a constant is per site, and is to be multiplied by both coverages. The adsorbate's atoms vibrate harmonically on a rigid slab, with imaginary modes and those under 50 cm⁻¹ raised to that, which understates the entropy of what is loosely bound.", "°C": [200, 300, 400], "forward": {"rev-vdW-DF2_zero_point_change_to_the_top_eV": -0.12, "rev-vdW-DF2_prefactor_over_the_top_at_300_°C_per_s": "5.8e+09", "log10_rate_constant_per_s": {"rev-vdW-DF2": [6.1, 6.7, 7.1], "r²SCAN+rVV10": [6.9, 7.3, 7.6], "optB88-vdW": [5.6, 6.3, 6.8], "RPBE": [-2.5, -0.4, 1.1], "range": [9.4, 7.7, 6.5], "range_without_RPBE": [1.3, 1.0, 0.8]}}, "backward": {"rev-vdW-DF2_zero_point_change_to_the_top_eV": -0.01, "rev-vdW-DF2_prefactor_over_the_top_at_300_°C_per_s": "1.1e+12", "log10_rate_constant_per_s": {"rev-vdW-DF2": [3.4, 4.9, 6.0], "r²SCAN+rVV10": [2.7, 4.3, 5.5], "optB88-vdW": [4.5, 5.8, 6.7], "RPBE": [2.9, 4.5, 5.6], "range": [1.8, 1.5, 1.2], "range_without_RPBE": [1.8, 1.5, 1.2]}}, "from_the_gas": {"about": "Of an ideal gas that is trapped at every collision, and then either leaves or takes this step, on 15 sites a nm².", "collisions_per_site_and_s_at_10_Pa": [4400.0, 4000.0, 3700.0], "log10_chance_per_collision": {"rev-vdW-DF2": [0.0, 0.0, 0.0], "r²SCAN+rVV10": [0.0, 0.0, 0.0], "optB88-vdW": [0.0, 0.0, 0.0], "RPBE": [-6.4, -6.9, -7.2], "range": [6.4, 6.9, 7.2], "range_without_RPBE": [0.0, 0.0, 0.0]}}}, "in_rev-vdW-DF2": {"apart": {"Ir(Me-amd)(CO)2*": "Ir to 3 Ir; C to 1 Ir (×2)", "Ir(CH3NC(CH3)NCH2)(CO)2*": "Ir to 3 Ir; C to 1 Ir (×2); N to 2 Ir; N to 1 Ir", "H*": "H to 1 Ir"}, "along_the_path": {"before": {"eV_against_the_top_on_the_structures_mesh": -0.21, "parting_C13–H15_Å": 1.13, "bonded": "Ir to 2 Ir; N to 1 Ir; C to 1 Ir (×2)"}, "top": {"eV_against_the_top_on_the_structures_mesh": 0.0, "parting_C13–H15_Å": 1.64, "bonded": "Ir to 2 Ir; N to 1 Ir; C to 1 Ir (×2); H to 1 Ir"}, "after": {"eV_against_the_top_on_the_structures_mesh": -0.06, "parting_C13–H15_Å": 2.24, "bonded": "Ir to 2 Ir; N to 1 Ir; C to 1 Ir (×2); H to 1 Ir"}}, "at_the_top": {"bonds_to_the_slab_Å": {"Ir1–Ir(s)": [2.6, 2.76], "N6–Ir(s)": [2.07], "C7–Ir(s)": [2.18], "H15–Ir(s)": [1.67], "C17–Ir(s)": [1.93]}, "own_bonds_Å": {"Ir1–N6": 2.1, "C2–N6": 1.48, "N6–C7": 1.51, "C7–C8": 1.52, "Ir1–N12": 2.02, "C7–N12": 1.47, "N12–C13": 1.31, "Ir1–C17": 2.16, "C17–O18": 1.18, "Ir1–C19": 1.87, "C19–O20": 1.16}, "bader_charge_e": -0.18, "bader_charges_e": {"Ir1": 0.7, "C2": 0.3, "N6": -0.93, "C7": 0.45, "C8": 0.02, "N12": -1.08, "C13": 0.56, "C17": 0.79, "O18": -1.08, "C19": 0.92, "O20": -1.1}, "work_function_eV": {"clean": 5.75, "with_it": 4.91}, "d_band_centre_of_the_bonded_atoms_when_clean_eV": -2.13, "largest_move_of_a_slab_atom_Å": 0.32, "wavenumbers_cm-1": "353i 54 60 75 90 95 118 133 196 203 208 255 260 280 303 314 335 360 379 392 415 445 457 478 492 546 567 589 608 677 732 797 810 847 1006 1027 1069 1082 1101 1142 1191 1333 1348 1386 1404 1413 1430 1435 1459 1675 1805 1978 2914 2923 2979 2993 3014 3018 3030 3125", "structure_Å": "Ir1 0.00 0.00 2.35; C2 -2.85 0.80 3.02; H3 -3.18 -0.24 2.87; H4 -3.71 1.46 2.86; H5 -2.49 0.91 4.06; N6 -1.77 1.10 2.07; C7 -1.07 2.44 2.22; C8 -1.79 3.48 3.06; H9 -2.80 3.68 2.65; H10 -1.25 4.43 3.02; H11 -1.88 3.16 4.11; N12 0.16 1.95 2.86; C13 1.18 2.73 3.15; H14 2.06 2.28 3.62; H15 1.93 3.01 1.72; H16 1.02 3.81 3.26; C17 -0.93 -1.95 2.22; O18 -1.31 -2.59 3.13; C19 1.63 -0.72 2.93; O20 2.58 -1.08 3.48; Ir(s) -0.71 -1.71 0.31; Ir(s) 0.71 0.70 -0.05; Ir(s) -2.11 0.75 0.05; Ir(s) -0.74 3.06 0.15; Ir(s) 2.04 3.08 0.05"}}, "notes": ["Whatever has over nine atoms other than H is in a wider cell than the rest. Each energy is taken against its own cell's clean slab."], "run_times": ["a search for a fragment's poses with the learned potential PET-MAD (170 atoms): 3,272 s on 16 vCPUs (AMD EPYC).", "a search for a step's saddles with the learned potential PET-MAD (170 atoms): 2,171 s on 16 vCPUs (Intel Xeon).", "rev-vdW-DF2 search for a saddle and its ends in our DFT code, with the learned potential PET-MAD choosing the steps, 2 runs (170 atoms): 2,397 to 6,226 s each on 16 vCPUs (Intel Xeon).", "rev-vdW-DF2 relaxation of a slab in our DFT code (150 atoms): 177 s on 16 vCPUs (AMD EPYC).", "a run of our DFT code that needed more memory, 2 runs (150 to 170 atoms): 260 to 286 s each on 16 vCPUs (AMD EPYC).", "rev-vdW-DF2 single point on a slab in our DFT code, with a search for lower electronic states, 2 runs (150 to 170 atoms): 748 to 962 s each on 32 vCPUs (AMD EPYC).", "r²SCAN+rVV10 single point on a slab in our DFT code, with a search for lower electronic states, 2 runs (150 to 170 atoms): 475 to 1,055 s each on 16 vCPUs (AMD EPYC, Intel Xeon).", "optB88-vdW single point on a slab in our DFT code, with a search for lower electronic states, 2 runs (150 to 170 atoms): 189 to 251 s each on 16 vCPUs (AMD EPYC).", "RPBE single point on a slab in our DFT code, with a search for lower electronic states, 2 runs (150 to 170 atoms): 123 to 202 s each on 16 vCPUs (AMD EPYC).", "rev-vdW-DF2 single point on a slab in our DFT code, with a search for lower electronic states (150 atoms): 111 s on 16 vCPUs (AMD EPYC).", "searches for saddles and their ends with a learned potential, and not DFT (170 atoms): 22 s on one shared H100.", "rev-vdW-DF2 force constants of an adsorbate by finite differences in our DFT code, 4 runs (170 atoms): 1,829 to 3,463 s each on 16 vCPUs (AMD EPYC, Intel Xeon)."]}